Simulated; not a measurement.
{"formula": "Ti5TaC6", "space_group": "C2/m", "property": "plasma frequency and Fermi velocity", "method": {"name": "r²SCAN", "program": "The DFT code and BoltzTraP2 26.3.1", "known_error": "In our tests on 28 metals, its plasma frequencies missed the measured ones by 13% in the median and were mostly too high, most of all in the magnets Fe and FeSn, at 1.7 and 2.6 times the measured."}, "notes": ["BoltzTraP2 interpolated the bands from 464 irreducible k-points. The sums over the Fermi surface are at 300 K, without spin–orbit coupling. The plasma frequency is Drude's, unscreened. All electrons are taken to have one mean free path λ, which isn't calculated. Correlations that make electrons heavier are left out."], "structure": {"cell": {"a": 5.331, "b": 9.233, "c": 5.331, "beta": 109.47}, "sites": [["Ti", "2a", 0, 0, 0], ["Ti", "4g", 0, 0.3323, 0], ["Ti", "4h", 0, 0.1664, 0.5], ["Ta", "2d", 0, 0.5, 0.5], ["C", "4i", 0.2488, 0, 0.7506], ["C", "8j", 0.2489, 0.1673, 0.2487]], "relaxed_in": "r²SCAN", "starting_structure": "a calculated one from the Alexandria database"}, "values": {"plasma_frequency_eV": 4.73, "rms_fermi_velocity_1e5_m_per_s": 6.98, "resistivity_times_mean_free_path_1e-16_ohm_m2": 15.5, "lowest_plasma_frequency_eV": 4.7, "highest_plasma_frequency_eV": 4.79, "resistivity_times_mean_free_path_along_best_axis_1e-16_ohm_m2": 15.0, "resistivity_times_mean_free_path_along_worst_axis_1e-16_ohm_m2": 15.8}, "ground_state": {"method": "r²SCAN", "program": "dft", "energy_above_hull_meV_per_atom": 0, "magnetic_order": "none"}, "notes_on_the_results": {"notes": ["The plasma frequency is 4.79 eV at 27° from a, 4.71 at 27° from the normal to the ab plane and 4.70 along b, with a root mean square of 4.73.", "The resistivity times λ is 15.0 × 10⁻¹⁶ Ω m² at 20° from a, 15.6 at 20° from the normal to the ab plane and 15.8 along b, with a harmonic mean of 15.5."]}, "run_times": {"this_property": ["r²SCAN single point with band energies, 3 runs (12 atoms, 360 k-points): from 9 s (bands at 320 k-points) to 14 s (bands at 464 k-points) on 16 vCPUs (AMD EPYC), summing to 37 s.", "BoltzTraP2, band interpolation and Boltzmann transport, 2 runs (12 atoms, 6 bands): 7 s (165 irreducible k-points) and 8 s (464 irreducible k-points) on 4 vCPUs (AMD EPYC).", "Together these used 11 vCPU-minutes."]}}